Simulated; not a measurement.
{"formula": "In2CrNpO8", "space_group": "Cmmm", "property": "band gap", "method": {"name": "HSE06, without phonons or spin–orbit coupling", "program": "dft", "known_error": "We have no test on such magnets, and in our tests on four magnetic dioxides of actinides HSE06 missed the measured gap by 0.3 eV on average."}, "notes": ["Whether the gap is direct is judged in the zone of the magnetic cell, which is twice as large as the crystal's primitive cell and folds its bands.", "Spin–orbit coupling, which is left out, splits a partly filled f shell, and may change this gap markedly.", "The remaining notes are on the crystal's structure and ground state.", "A partly filled 5f shell has several states in r²SCAN, and a calculation can end in one that is up to 0.1 eV per atom above the lowest, with another gap and another ranking of the magnetic orders.", "The ground state's moments on neptunium are the spins alone, without the orbital moments that spin–orbit coupling brings. The real moments on neptunium, and their order, may be quite different, or they may vanish.", "r²SCAN puts the filled 5f levels of neptunium too high and the empty ones too low, so the real gap may be much wider than r²SCAN's, as it was by 1.5 to 2 eV in our tests of three dioxides.", "r²SCAN can choose the wrong magnetic order, or give one to a crystal that really has none."], "caution": "The crystal's structure or ground state is in some doubt; see the notes after the results.", "values": {"band_gap_eV": 2.41, "gap_type": "indirect", "least_direct_gap_eV": 2.49, "band_gap_with_spin_orbit_eV": null}, "structure": {"cell": {"a": 6.696, "b": 6.902, "c": 6.403}, "sites": [["In", "4k", 0, 0, 0.2372], ["Cr", "2b", 0.5, 0, 0], ["Np", "2c", 0.5, 0, 0.5], ["O", "4g", 0.2235, 0, 0], ["O", "4h", 0.198, 0, 0.5], ["O", "8n", 0, 0.3167, 0.2393]], "relaxed_in": "r²SCAN", "starting_structure": "a calculated one from the Alexandria database"}, "ground_state": {"method": "r²SCAN", "program": "dft", "energy_above_hull_meV_per_atom": 50, "band_gap_eV": 0.64, "band_gap_with_spin_orbit_eV": 0.64, "magnetic_order": "antiferromagnetic", "kind_of_order_is_decided_in_this_method": false}, "notes_on_the_results": {"notes": ["HSE06 with spin–orbit coupling isn't set up here for magnets. The change that the coupling makes in r²SCAN would leave a gap of 2.41 eV, but what it does to this partly filled shell there needn't hold in HSE06.", "The remaining notes are on the crystal's structure and ground state.", "The magnetic order is undecided, since the lowest states are too close to rank with confidence.", "The gap depends on the order: in r²SCAN and on the same k-points, another state, with a net moment of 3.0 μB per formula unit, has a gap that is 0.23 eV narrower."]}, "run_times": {"this_property": ["HSE06 single point with band energies, 2 runs (24 atoms, 30 k-points, bands at 6 k-points, spin-polarised): 9.3 to 9.4 min each on 16 vCPUs (Intel Xeon).", "PBEsol+U single point, 2 runs (24 atoms, 12 k-points, spin-polarised): 19 to 29 s each on 4 vCPUs (Intel Xeon).", "PBEsol+U search for the lowest filling of the orbitals (24 atoms, 12 k-points, spin-polarised, light settings): 5.4 min on 4 vCPUs (Intel Xeon).", "Together these used 5.4 vCPU-hours."]}}